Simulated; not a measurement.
{"formula": "La3TaO7", "space_group": "Cmcm", "property": "elastic stiffness", "method": {"name": "r²SCAN, from the stresses under strains of about 1% with the atoms relaxed, at 0 K", "program": "dft", "known_error": "In our tests of r²SCAN on semiconductors and insulators without moments, the bulk modulus was typically 6% from the measured one (167 crystals), and the shear modulus 4%, mostly too high (57)."}, "notes": ["The constants are the independent ones, in Voigt's notation, with x along a and y in the plane of a and b.", "The first three moduli are a polycrystal's, as Hill's means of Reuss's and Voigt's bounds, and they give the sound speeds and the Debye temperature. The hydrostatic bulk modulus is a single crystal's, in the limit of zero pressure. The minimum conductivity is Cahill's estimate of what vibrations alone would carry in the same solid fully disordered, at high temperature, and isn't the crystal's.", "An elastically stable crystal can still have unstable vibrations.", "The values leave out spin–orbit coupling.", "The remaining notes are on the crystal's structure and ground state.", "In a wide-gap oxide of Ti, V, Nb, Ta, Mo or W, the gap in r²SCAN is typically 0 to 15% below the measured edge of absorption, by our tests."], "caution": "The crystal's structure or ground state is in some doubt; see the notes after the results.", "structure": {"cell": {"a": 11.198, "b": 7.58, "c": 7.778}, "sites": [["La", "4a", 0, 0, 0], ["La", "8g", 0.2269, 0.2982, 0.25], ["Ta", "4b", 0, 0.5, 0], ["O", "4c", 0, 0.4375, 0.25], ["O", "8g", 0.1301, 0.0246, 0.25], ["O", "16h", 0.1242, 0.315, 0.533]], "relaxed_in": "r²SCAN", "starting_structure": "a calculated one from the Materials Project"}, "values": {"bulk_modulus_GPa": 130, "shear_modulus_GPa": 72.3, "young_modulus_GPa": 183, "poisson_ratio": 0.27, "elastically_stable": true, "elastic_constants_GPa": {"C11": 260, "C12": 94.4, "C13": 116, "C22": 176, "C23": 51.0, "C33": 262, "C44": 63.6, "C55": 91.7, "C66": 69.0}, "density_g_per_cm3": 7.14, "hydrostatic_bulk_modulus_GPa": 125, "bulk_modulus_bounds_GPa": [125, 136], "shear_modulus_bounds_GPa": [70.6, 74.0], "universal_anisotropy_index": 0.32, "bulk_over_shear_modulus": 1.8, "young_moduli_along_x_y_z_GPa": [178, 141, 210], "linear_compressibilities_along_x_y_z_per_TPa": [1.18, 4.34, 2.46], "longitudinal_sound_speed_km_per_s": 5.64, "transverse_sound_speed_km_per_s": 3.18, "mean_sound_speed_km_per_s": 3.54, "debye_temperature_K": 427, "minimum_lattice_thermal_conductivity_W_per_m_K": 1.1}, "ground_state": {"method": "r²SCAN", "program": "dft", "energy_above_hull_meV_per_atom": 0, "magnetic_order": "none"}, "notes_on_the_results": {"notes": ["The remaining notes are on the crystal's structure and ground state.", "Learned potentials relaxed some other structures of this formula and put them higher, and DFT didn't calculate them, so one may still be lower."]}, "run_times": {"this_property": ["r²SCAN relaxation in a fixed cell for the elastic constants, 7 runs (22 atoms, 60 k-points): from 16 s (1 step) to 67 s (5 steps) on 16 vCPUs (AMD EPYC), summing to 4.2 min."]}}